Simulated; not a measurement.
{"formula": "CeSbS2Br2", "space_group": "P2_1/c", "property": "a calculation that gave no result", "of": {"calculation": "relaxation and ground state"}, "method": {"name": "r²SCAN+rVV10", "program": "dft"}, "structure": {"cell": {"a": 8.709, "b": 9.187, "c": 17.397, "beta": 104.26}, "sites": [["Ce", "4e", 0.1135, 0.1377, 0.2363], ["Ce", "4e", 0.378, 0.6332, 0.2555], ["Sb", "4e", 0.2261, 0.6573, 0.9455], ["Sb", "4e", 0.2296, 0.0441, 0.9524], ["S", "4e", 0.0243, 0.6514, 0.4467], ["S", "4e", 0.1604, 0.6628, 0.8032], ["S", "4e", 0.1639, 0.0628, 0.8096], ["S", "4e", 0.4263, 0.6502, 0.4475], ["Br", "4e", 0.0547, 0.6285, 0.128], ["Br", "4e", 0.3378, 0.5575, 0.6596], ["Br", "4e", 0.343, 0.1722, 0.6659], ["Br", "4e", 0.4218, 0.131, 0.3667]], "relaxed_in": null, "starting_structure": "a measured one from the Crystallography Open Database"}, "notes_on_the_results": {"notes": ["The electrons settled in another state when the bands were calculated."]}, "run_times": {"relaxation_and_ground_state": ["The learned potential PET-MAD, first guess at the structure, which DFT may not use (48 atoms): 20 s on 4 vCPUs (AMD EPYC).", "r²SCAN+rVV10 single point, 14 runs (spin-polarised): from 5.4 min to 35 min (both of those: 48 atoms, 16 k-points, light settings) on 16 vCPUs (AMD EPYC), summing to 4.2 h.", "r²SCAN+rVV10 single point, 7 runs (spin-polarised): from 30 min to 88 min (both of those: 96 atoms, 8 k-points, light settings) on 32 vCPUs, summing to 6.3 h.", "r²SCAN+rVV10 relaxation, with its SCF unconverged, 5 runs (48 atoms, spin-polarised): from 16 min to 31 min (both of those: 32 k-points) on 16 vCPUs (AMD EPYC), summing to 99 min.", "r²SCAN+rVV10 relaxation, 6 runs (spin-polarised): from 26 min (96 atoms, 16 k-points, 2 steps) to 84 min (48 atoms, 32 k-points, 4 steps) on 32 vCPUs (AMD EPYC), summing to 5.7 h.", "r²SCAN+rVV10 single point, with its SCF unconverged, 7 runs (spin-polarised): from 15 min (48 atoms, 32 k-points) to 38 min (96 atoms, 8 k-points, light settings) on 16 vCPUs (AMD EPYC), summing to 3.5 h.", "r²SCAN+rVV10 single point, 25 runs (light settings): from 22 s (48 atoms, 16 k-points) to 2.4 min (96 atoms, 12 k-points, spin-polarised) on 16 vCPUs (AMD EPYC), summing to 31 min.", "r²SCAN+rVV10 relaxation (48 atoms, 32 k-points, spin-polarised, 4 steps): 4.6 min on 16 vCPUs (AMD EPYC).", "r²SCAN+rVV10 single point with band energies, with its SCF unconverged, 3 runs (48 atoms, 32 k-points, bands at 52 k-points, spin-polarised): 20 to 22 min each on 16 vCPUs (AMD EPYC), summing to 63 min.", "r²SCAN+rVV10 single point with band energies, 3 runs (48 atoms, 32 k-points, bands at 52 k-points, spin-polarised): 8.9 to 30 min each on 32 vCPUs, summing to 61 min.", "r²SCAN+rVV10 single point with band energies (48 atoms, 32 k-points, bands at 52 k-points, spin-polarised): 39 min on 16 vCPUs (AMD EPYC).", "Together these used 604 vCPU-hours."]}}